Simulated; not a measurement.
{"stack_from_the_bottom_up": "Cu(111) | ZrSi2(001)", "subject": "The electrical resistance and the adhesion of a clean, sharp join of two conductors, as at the floor of a via in a chip's wiring.", "series": ["Sharp joins with Cu(111) (what changes is the other conductor, and with it the match of the lattices)", "Sharp joins with ZrSi2(001) (what changes is the other conductor, and with it the match of the lattices)"], "method": {"structure": "Plane-wave PAW r²SCAN in our DFT code, at 0 K, with a smooth cutoff centred on 450 eV and no spin–orbit coupling. The slab has 179 atoms and 107 Å², with vacuum beyond it and a dipole correction. Its crystals share one plane lattice, at which each bulk was relaxed along the normal. Each lead's outer planes keep that bulk's spacing, and the upper ones move as one block. The rest was relaxed with 8 k-points in the plane and 0.2 eV of Gaussian smearing, without spin.", "search": "The learned potentials PET-MAD-XS and PET-MAD proposed forms, in 360 relaxations and short anneals. Those varied each crystal's translation and twin, and the number of each lead's atoms at its face (by whole formula units), which come from or go to its bulk. 2 of 2 independent searches ended within 0.01 J/m² of PET-MAD's lowest. r²SCAN relaxed 7 forms, and the lowest that kept both leads' crystals whole is given, whose start PET-MAD had put 0.03 J/m² over its own. The faces, their terminations and orientation, and the repeat were chosen, and not searched. The interfaces were kept sharp, so mixing and reaction weren't tried.", "resistance": "Landauer transmission at zero bias between two semi-infinite perfect crystals, from plane-wave PAW DFT in our DFT code, in r²SCAN, PBEsol and LAK (the meta-GGA of Lebeda, Aschebrock and Kümmel), all on one structure. The junction's potential comes from a slab of 334 atoms, with about 15 Å or more of each crystal, k-points that span 38 Å or more, a Gaussian smearing of 0.1 eV and no search for lower electronic states. Each crystal's potential comes from a bulk run of its own. The plane waves fade out smoothly around 450 eV in r²SCAN, 360 eV in PBEsol and 570 eV in LAK. The conductance per area, G, is averaged over the electrons' energies at 300 K, with the atoms at rest, and is summed over 42 inequivalent k-points in r²SCAN, on a fixed mesh of 10×8. With G₁ and G₂ the perfect crystals' ballistic conductances, the specific resistance is 1/G − (1/G₁ + 1/G₂)/2, a formula that takes the arriving electrons' directions to be randomised. 1 fΩ m² is 10⁻¹⁵ Ω m².", "adhesion": "The work of adhesion parts two materials. A bare lead is left with a perfect, pure face, for which any atoms come from or go to its bulk. Each half keeps the stack's plane lattice, and was shaken and relaxed by r²SCAN, with no search for reconstructions. The energies are single points with 16 k-points and 0.15 eV of smearing, extrapolated to none, each with a search for lower electronic states, which tries other magnetic orders in r²SCAN only. PBEsol and RPBE use r²SCAN's structures, scaled evenly to their own mean volume of the two leads."}, "checks_and_errors": {"resistance": "This method missed its lab check. On sharp joins of 27 pairs of elemental metals, the main method differed from the resistances measured in cold, mostly sputtered multilayers by a factor of 1.8 on average, with 16 too high, and several off by over threefold. A magnet counted by a quarter of the sum of its two spins' resistances. Without the 4 pairs that mix most in those samples the mean factor was 1.6. Where two pairs' measurements differ by over 75%, it ordered them rightly 83% of the time. Through a layer of h-BN it was many orders of magnitude under the one measurement, whose transferred sheet may not have been in clean contact. We found no usable measurement for a conducting liner, a residue or a compound's join. As a second code, SIESTA with TBtrans repeated 88 of our smaller junctions in PBEsol, on the same structures and by the same formula. Of those, 53 had a liner or residue, and 81 were drawn at random. It gave no result on 2 more. It hadn't finished 2 more. Our DFT code's whole resistance differed from SIESTA's by a median 1.9%, and by at most 17%.", "adhesion": "Works of adhesion missed our lab check, on 12 similar pairs, nearly all with Cu. Clean cells at 0 K differed from the measurements, most of which were made hot, by 99% of their size on average (10 too high).", "our_tests_of_these_stacks": "In 12 stacks, longer leads with refined k-points moved the resistance by under 4%, but by 9% through graphene. In eight, denser k-points moved the work by under 1%. Relaxing 4 Å more of each lead moved the work by up to 3%, and the resistance by up to 4% in six joins and by 5, 9 and 21% through three crystalline films. In 12 joins drawn at random, a search of twice the effort from another seed found a form over 0.01 J/m² lower once, by 0.02 J/m². Another orientation can change both values far more. ", "limits": "A real join is often rough, mixed or contaminated. A small repeat has no widely spaced misfit dislocations, and fixes the crystals' orientation and strain."}, "layers_in_r²SCAN": {"lower Cu": {"crystal": "fcc", "surface_cells": 19, "principal_strains_in_the_plane_percent": [2.4, -0.3], "strain_along_the_normal_percent": -0.8}, "upper ZrSi2": {"crystal": "C49", "surface_cells": 4, "principal_strains_in_the_plane_percent": [0.3, -2.3], "strain_along_the_normal_percent": 0.6, "least_angle_between_its_closest_rows_and_those_of_the_crystal_below_deg": 1}, "atoms_added_to_the_lower_and_the_upper_lead's_perfect_face": [0, 0]}, "resistance": {"by_method": {"r²SCAN": {"specific_resistance_fOhm_m2": 5.24, "conductance_per_fOhm_m2": 0.1416, "perfect_crystal's_ballistic_conductance_per_fOhm_m2": {"lower Cu": 1.12, "upper ZrSi2": 0.363}, "percent_of_channels_reflected": {"lower Cu": 87.3, "upper ZrSi2": 61.0}, "percent_that_must_reflect_for_want_of_a_channel_at_the_same_wavevector_of_this_cell": {"lower Cu": 68.0, "upper ZrSi2": 0.0}, "change_in_the_resistance_on_every_other_k_point_percent": 4.6}, "PBEsol": {"specific_resistance_fOhm_m2": 5.07, "conductance_per_fOhm_m2": 0.1456, "perfect_crystal's_ballistic_conductance_per_fOhm_m2": {"lower Cu": 1.12, "upper ZrSi2": 0.371}, "percent_of_channels_reflected": {"lower Cu": 87.0, "upper ZrSi2": 60.7}, "percent_that_must_reflect_for_want_of_a_channel_at_the_same_wavevector_of_this_cell": {"lower Cu": 67.0, "upper ZrSi2": 0.0}, "change_in_the_resistance_on_every_other_k_point_percent": 4.3}, "LAK": {"specific_resistance_fOhm_m2": 5.29, "conductance_per_fOhm_m2": 0.1405, "perfect_crystal's_ballistic_conductance_per_fOhm_m2": {"lower Cu": 1.12, "upper ZrSi2": 0.362}, "percent_of_channels_reflected": {"lower Cu": 87.4, "upper ZrSi2": 61.2}, "percent_that_must_reflect_for_want_of_a_channel_at_the_same_wavevector_of_this_cell": {"lower Cu": 67.0, "upper ZrSi2": 0.0}, "change_in_the_resistance_on_every_other_k_point_percent": 4.5}}, "range_across_methods_as_percent_of_their_mean": 4.3, "what_it_adds_to_a_via_of_10_by_10_nm_in_r²SCAN_ohm": 52.4, "specific_resistance_if_the_join_scattered_every_electron_at_random_from_r²SCAN's_leads_fOhm_m2": 1.82}, "adhesion": {"lower Cu | upper ZrSi2": {"work_of_adhesion_J_m2": {"r²SCAN": 2.31, "PBEsol": 2.55, "RPBE": 1.75}, "work_functions_of_the_parted_faces_in_r²SCAN_eV": {"lower half": 4.81, "upper half": 4.35}}}, "other_low_forms": [{"r²SCAN_energy_over_the_given_form_J_m2": 0.003, "r²SCAN_specific_resistance_fOhm_m2": 5.29, "doubts": ["Some of these results are doubtful; see the notes after them."], "notes_on_the_results": {"doubts": ["In r²SCAN: a crystal's potential in the slab strays from its bulk's by over 0.15 eV somewhere, so the slab may be too short."]}}], "bonds_and_charges_in_r²SCAN": {"lower Cu | upper ZrSi2": {"spacing_of_the_two_first_layers_A": 2.03, "their_ranges_of_heights_A": [1.23, 0.31], "pairs_of_the_two_materials": {"Cu-Si": {"shortest_A": 2.23, "within_2.92_A": {"per_nm2": 24.2, "mean_A": 2.5}}, "Cu-Zr": {"shortest_A": 2.57, "within_3.32_A": {"per_nm2": 16.8, "mean_A": 2.95}}}, "atoms_at_the_interface": {"lower Cu": {"Cu": {"atoms": 19, "mean_bader_charge_e": -0.1}}, "upper ZrSi2": {"Zr": {"atoms": 4, "mean_bader_charge_e": 1.46}, "Si": {"atoms": 8, "mean_bader_charge_e": -0.45}}}}, "the leads' deeper relaxed planes": {"lower Cu": {"Cu": {"atoms": 38, "mean_bader_charge_e": 0.0}}, "upper ZrSi2": {"Zr": {"atoms": 12, "mean_bader_charge_e": 1.44}, "Si": {"atoms": 24, "mean_bader_charge_e": -0.73}}}, "net_bader_charge_e_per_nm2": {"lower Cu": -1.8, "upper ZrSi2": 1.8}}, "notes": ["In r²SCAN, PBEsol and LAK: a crystal's potential in the slab strays from its bulk's by over 0.15 eV somewhere, so the slab may be too short."], "structure": {"about": "The relaxed slab. Its first 38 atoms and its next 36 are perfect crystal, which the lower and the upper lead continue.", "cell_A": [[9.1908, 0.0, 0.0], [-0.7552, 11.6862, 0.0], [0.0, 0.0, 35.0]], "atoms_A": [["Cu", 4.97, 4.209, 8.549], ["Cu", 4.328, 6.669, 8.549], ["Cu", 3.685, 9.129, 8.549], ["Cu", 3.042, 11.59, 8.549], ["Cu", 3.155, 2.364, 8.549], ["Cu", 2.512, 4.824, 8.549], ["Cu", 1.869, 7.284, 8.549], ["Cu", 1.226, 9.745, 8.549], ["Cu", 1.339, 0.519, 8.549], ["Cu", 0.696, 2.979, 8.549], ["Cu", 0.054, 5.439, 8.549], ["Cu", 8.602, 7.899, 8.549], ["Cu", 7.959, 10.36, 8.549], ["Cu", 8.071, 1.134, 8.549], ["Cu", 7.429, 3.594, 8.549], ["Cu", 6.786, 6.054, 8.549], ["Cu", 6.143, 8.514, 8.549], ["Cu", 5.5, 10.975, 8.549], ["Cu", 5.613, 1.749, 8.549], ["Cu", 3.915, 5.261, 6.5], ["Cu", 3.272, 7.721, 6.5], ["Cu", 2.63, 10.182, 6.5], ["Cu", 2.742, 0.956, 6.5], ["Cu", 2.1, 3.416, 6.5], ["Cu", 1.457, 5.876, 6.5], ["Cu", 0.814, 8.337, 6.5], ["Cu", 0.171, 10.797, 6.5], ["Cu", 0.284, 1.571, 6.5], ["Cu", 8.832, 4.031, 6.5], ["Cu", 8.189, 6.491, 6.5], ["Cu", 7.546, 8.952, 6.5], ["Cu", 6.904, 11.412, 6.5], ["Cu", 7.016, 2.186, 6.5], ["Cu", 6.374, 4.646, 6.5], ["Cu", 5.731, 7.106, 6.5], ["Cu", 5.088, 9.567, 6.5], ["Cu", 5.201, 0.341, 6.5], ["Cu", 4.558, 2.801, 6.5], ["Zr", 8.834, 3.852, 24.19], ["Zr", 1.752, 6.774, 24.19], ["Zr", 3.861, 9.695, 24.19], ["Zr", 6.725, 0.931, 24.19], ["Si", 3.778, 0.847, 24.19], ["Si", 5.887, 3.769, 24.19], ["Si", 7.996, 6.69, 24.19], ["Si", 0.914, 9.612, 24.19], ["Si", 0.328, 1.128, 24.19], ["Si", 2.437, 4.05, 24.19], ["Si", 4.546, 6.971, 24.19], ["Si", 6.654, 9.893, 24.19], ["Zr", 1.301, 11.557, 26.035], ["Zr", 4.165, 2.792, 26.035], ["Zr", 6.274, 5.714, 26.035], ["Zr", 8.383, 8.635, 26.035], ["Si", 7.113, 2.875, 26.035], ["Si", 0.031, 5.797, 26.035], ["Si", 2.14, 8.719, 26.035], ["Si", 4.248, 11.64, 26.035], ["Si", 1.372, 2.594, 26.035], ["Si", 3.481, 5.516, 26.035], ["Si", 5.59, 8.438, 26.035], ["Si", 7.698, 11.359, 26.035], ["Zr", 8.834, 3.852, 27.879], ["Zr", 1.752, 6.774, 27.879], ["Zr", 3.861, 9.695, 27.879], ["Zr", 6.725, 0.931, 27.879], ["Si", 3.778, 0.847, 27.879], ["Si", 5.887, 3.769, 27.879], ["Si", 7.996, 6.69, 27.879], ["Si", 0.914, 9.612, 27.879], ["Si", 0.328, 1.128, 27.879], ["Si", 2.437, 4.05, 27.879], ["Si", 4.546, 6.971, 27.879], ["Si", 6.654, 9.893, 27.879], ["Cu", 8.285, 1.006, 14.672], ["Cu", 7.357, 3.403, 14.685], ["Cu", 6.411, 5.701, 15.552], ["Cu", 6.276, 8.245, 14.98], ["Cu", 5.734, 10.738, 14.705], ["Cu", 5.62, 1.623, 14.584], ["Cu", 4.816, 4.071, 14.628], ["Cu", 4.233, 6.486, 14.659], ["Cu", 3.907, 8.863, 14.401], ["Cu", 3.34, 11.391, 14.612], ["Cu", 3.154, 2.286, 14.882], ["Cu", 2.359, 4.74, 14.673], ["Cu", 1.933, 7.167, 14.321], ["Cu", 1.567, 9.551, 14.572], ["Cu", 1.788, 0.137, 15.466], ["Cu", 0.77, 2.778, 14.728], ["Cu", -0.081, 5.474, 14.718], ["Cu", -0.368, 7.967, 14.867], ["Cu", 8.176, 10.321, 14.96], ["Cu", 7.094, 2.072, 12.618], ["Cu", 6.409, 4.619, 12.722], ["Cu", 5.783, 7.038, 12.764], ["Cu", 5.238, 9.483, 12.554], ["Cu", 5.336, 0.224, 12.566], ["Cu", 4.59, 2.69, 12.616], ["Cu", 3.905, 5.154, 12.603], ["Cu", 3.345, 7.586, 12.439], ["Cu", 2.755, 10.092, 12.543], ["Cu", 2.813, 0.849, 12.778], ["Cu", 2.164, 3.284, 12.652], ["Cu", 1.424, 5.722, 12.535], ["Cu", 0.818, 8.285, 12.535], ["Cu", 0.271, 10.756, 12.788], ["Cu", 0.393, 1.482, 12.615], ["Cu", 8.863, 3.93, 12.735], ["Cu", 8.2, 6.469, 12.682], ["Cu", 7.62, 8.906, 12.815], ["Cu", 7.032, 11.333, 12.651], ["Cu", 6.026, 3.174, 10.619], ["Cu", 5.376, 5.631, 10.624], ["Cu", 4.765, 8.077, 10.55], ["Cu", 4.115, 10.531, 10.541], ["Cu", 4.204, 1.289, 10.603], ["Cu", 3.561, 3.756, 10.574], ["Cu", 2.888, 6.192, 10.528], ["Cu", 2.264, 8.692, 10.544], ["Cu", 1.627, 11.16, 10.618], ["Cu", 1.776, 1.909, 10.6], ["Cu", 1.082, 4.34, 10.578], ["Cu", 0.431, 6.842, 10.564], ["Cu", -0.201, 9.345, 10.603], ["Cu", 9.144, 0.087, 10.606], ["Cu", 8.484, 2.548, 10.598], ["Cu", 7.831, 5.01, 10.64], ["Cu", 7.186, 7.491, 10.645], ["Cu", 6.586, 9.939, 10.59], ["Cu", 6.687, 0.703, 10.558], ["Zr", 8.803, 3.887, 16.948], ["Zr", 1.773, 6.767, 16.859], ["Zr", 3.816, 9.723, 16.873], ["Zr", 6.71, 0.914, 16.93], ["Si", 3.837, 0.821, 16.644], ["Si", 5.974, 3.615, 16.639], ["Si", 8.163, 6.635, 16.67], ["Si", 0.842, 9.608, 16.68], ["Si", 0.268, 1.197, 16.849], ["Si", 2.418, 3.978, 16.843], ["Si", 4.609, 7.002, 16.866], ["Si", 6.604, 9.907, 16.836], ["Zr", 1.296, 11.555, 18.634], ["Zr", 4.184, 2.765, 18.611], ["Zr", 6.322, 5.696, 18.629], ["Zr", 8.387, 8.626, 18.618], ["Si", 7.065, 2.902, 18.654], ["Si", 0.023, 5.846, 18.658], ["Si", 2.064, 8.768, 18.598], ["Si", 4.162, 11.672, 18.63], ["Si", 1.371, 2.593, 18.63], ["Si", 3.511, 5.494, 18.571], ["Si", 5.591, 8.444, 18.591], ["Si", 7.689, 11.355, 18.619], ["Zr", 8.827, 3.866, 20.5], ["Zr", 1.756, 6.789, 20.483], ["Zr", 3.838, 9.698, 20.483], ["Zr", 6.698, 0.939, 20.49], ["Si", 3.755, 0.854, 20.487], ["Si", 5.87, 3.781, 20.486], ["Si", 7.997, 6.705, 20.491], ["Si", 0.9, 9.615, 20.477], ["Si", 0.317, 1.125, 20.499], ["Si", 2.445, 4.052, 20.48], ["Si", 4.557, 6.962, 20.478], ["Si", 6.652, 9.897, 20.492], ["Zr", 1.298, 11.552, 22.332], ["Zr", 4.17, 2.789, 22.328], ["Zr", 6.281, 5.712, 22.33], ["Zr", 8.386, 8.636, 22.332], ["Si", 7.1, 2.882, 22.339], ["Si", 0.029, 5.807, 22.339], ["Si", 2.127, 8.726, 22.336], ["Si", 4.232, 11.641, 22.336], ["Si", 1.368, 2.599, 22.337], ["Si", 3.481, 5.52, 22.332], ["Si", 5.582, 8.439, 22.332], ["Si", 7.689, 11.363, 22.335]]}, "run_times": ["r²SCAN relaxation of a bulk crystal, in our DFT code (1 atoms): 5 s on 8 vCPUs (AMD EPYC).", "r²SCAN relaxation of a bulk crystal, in our DFT code (6 atoms): 22 s on 16 vCPUs (AMD EPYC).", "r²SCAN relaxation of the bulk crystals on their common plane lattice, in our DFT code (6 atoms): 58 s on 16 vCPUs (AMD EPYC).", "search for the stack's forms with the learned potentials PET-MAD-XS and PET-MAD, 2 runs (179 atoms): 835 to 856 s each on 16 vCPUs (AMD EPYC).", "r²SCAN relaxation of the stack, in our DFT code, 7 runs (176 to 179 atoms): 182 to 4,076 s each on 32 vCPUs (AMD EPYC, Intel Xeon).", "r²SCAN single point of a strained bulk crystal, in our DFT code (1 atoms): 57 s on 16 vCPUs (AMD EPYC).", "r²SCAN single point, in our DFT code, 2 runs (179 atoms): 65 to 68 s each on one H100.", "r²SCAN relaxation of one of the parted halves, in our DFT code, 2 runs (84 to 95 atoms): 60 to 317 s each on 16 vCPUs (AMD EPYC, Intel Xeon).", "r²SCAN single point, in our DFT code, 2 runs (84 to 95 atoms): 527 to 819 s each on 16 vCPUs (AMD EPYC, Intel Xeon).", "PBEsol relaxation of a bulk crystal, in our DFT code (1 atoms): 5 s on 8 vCPUs (AMD EPYC).", "PBEsol relaxation of a bulk crystal, in our DFT code (6 atoms): 83 s on 16 vCPUs (Intel Xeon).", "PBEsol single point, in our DFT code, 2 runs (84 to 95 atoms): 244 to 405 s each on 16 vCPUs (AMD EPYC).", "RPBE relaxation of a bulk crystal, in our DFT code (1 atoms): 5 s on 8 vCPUs (AMD EPYC).", "RPBE relaxation of a bulk crystal, in our DFT code (6 atoms): 79 s on 16 vCPUs (Intel Xeon).", "RPBE single point, in our DFT code, 2 runs (84 to 95 atoms): 374 to 595 s each on 16 vCPUs (AMD EPYC, Intel Xeon).", "PBEsol single point, in our DFT code (179 atoms): 798 s on 32 vCPUs (Intel Xeon).", "RPBE single point, in our DFT code (179 atoms): 2,568 s on 32 vCPUs (Intel Xeon).", "r²SCAN transmission in our DFT code, 2 runs (334 atoms): 178 to 186 s each on one H100.", "PBEsol transmission in our DFT code (334 atoms): 133 s on one H100.", "LAK transmission in our DFT code (334 atoms): 226 s on one H100."]}